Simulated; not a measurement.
{"formula": "Rb3K4NaBr8", "space_group": "R-3m", "property": "refractive index and optical absorption", "method": {"name": "r²SCAN+rVV10 by independent particles, moved to HSE06's gap, without excitons, local fields, phonons or spin–orbit coupling", "program": "dft", "known_error": "In our tests on 54 crystals with direct gaps over 1.2 eV, it missed the refractive index measured below the gap by 3% on average, while Abbe numbers were about a quarter too high, and absorption near the edge was often only half the measured."}, "notes": ["The onsets rest on HSE06's gap, which is too narrow in such halides, and leave out excitons, which lower a real edge and so take back part of that error. In our tests on five, that gap lay from 1.5 eV under the measured edge of absorption to 0.3 above it.", "The remaining notes are on the crystal's structure and ground state.", "The gap of a halide in r²SCAN+rVV10 is typically 25 to 35% too narrow, by our tests."], "caution": "Some of these results are doubtful; see the notes after them.", "values": {"refractive_index_at_long_wavelengths": 1.62, "electronic_permittivity": 2.61, "refractive_index_at_589_nm": 1.64, "birefringence_at_long_wavelengths": 0.0, "birefringence_at_589_nm": 0.0, "abbe_number": 38, "onset_of_direct_absorption_at_1_per_μm_eV": 5.47, "onset_above_band_gap_eV": 0.01, "onset_of_direct_absorption_at_10_per_μm_eV": 6.26, "direct_absorption_at_589_nm_per_μm": 0, "efficiency_of_an_ideal_solar_cell_0.5_μm_thick_by_direct_absorption_percent": 0.0}, "structure": {"cell": {"a": 9.332, "c": 22.836}, "sites": [["Rb", "9d", 0.5, 0, 0.5], ["K", "3a", 0, 0, 0], ["K", "9e", 0.5, 0, 0], ["Na", "3b", 0, 0, 0.5], ["Br", "6c", 0, 0, 0.2546], ["Br", "18h", 0.158, 0.842, 0.5832]], "relaxed_in": "r²SCAN+rVV10", "starting_structure": "a calculated one from the Alexandria database"}, "ground_state": {"method": "r²SCAN+rVV10", "program": "dft", "energy_above_hull_meV_per_atom": 21, "magnetic_order": "none"}, "notes_on_the_results": {"notes": ["Every transition is moved up by 0.63 eV, which makes the least direct gap 5.46 eV, as in HSE06. That is also its band gap. The calculated cell is nearly 4 copies of a smaller one, whose bands it folds together, so the least direct gap here may be an indirect gap of that smaller cell.", "The transition across r²SCAN+rVV10's least direct gap, at Γ in this cell's folded zone, is allowed: its Kane energy 2|p|²/m is 6.85 eV, as a mean over polarisations (6.9 across c and 6.7 along c). That is summed over the 3 transitions within about 0.03 eV of the lowest.", "Up to 12 eV, the mean ε₂, smoothed by 0.1 eV, has peaks of 4.2 at 8.1 eV and 4.5 at 10.6 eV.", "Spin–orbit coupling, which is left out, narrows the band gap by 0.17 eV, and may move the onsets by as much."]}, "run_times": {"this_property": ["HSE06 single point (16 atoms, 2×2×2 k-mesh): 10 s on 16 vCPUs (Intel Xeon).", "r²SCAN+rVV10 single point with independent-particle optics (16 atoms, 3×3×3 k-mesh, 162 bands, k·p interpolation between the k-points): 47 s on 4 vCPUs (AMD EPYC).", "r²SCAN+rVV10 single point with independent-particle optics (16 atoms, 3×3×3 k-mesh, 1 k-point for the optics, 52 empty bands): 53 s on 4 vCPUs (Intel Xeon).", "Together these used 9.3 vCPU-minutes."]}}